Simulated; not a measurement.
{"formula": "BaCmF5", "space_group": "C2/c", "property": "relaxed structure and formation energy", "method": {"name": "r²SCAN", "program": "dft", "known_error": "On compounds of Pa to Cm in our tests, with or without rVV10, it missed over 50 measured formation enthalpies by 0.07 to 0.08 eV per atom and 147 volumes by 2.2% on average."}, "notes": ["DFT took every step of the relaxation. No distortion of lower symmetry was looked for, except any that an order of spins or orbitals brings, so the crystal may be unstable against one.", "The values with spin–orbit coupling rest on a further run, with no atom moved and the spins started along c. All the others leave it out. With Pa to Cm we haven't tested the coupling's effect on the formation energy against measurement, and it can differ much between functionals and between programs.", "The hull is built from a list of measured and predicted phases of these elements, in the same method. Most of those were relaxed by a learned potential and then loosely by DFT, which in a few left the potential's cell as it was.", "In our tests the cohesive energies of Th to Cm missed by up to 1 eV per atom.", "The density takes Cm's mass number as 247.", "A label such as F1 counts that element's sites, in the structure's order.", "The formation energy is relative to bcc Ba, antiferromagnetic distorted double hcp Cm and F₂ molecules.", "Our list of phases has no other structure of this formula, so none was compared.", "Nearly all the compounds of Cm from which the hull is built are copies of like elements' compounds, so a missing competing phase is likelier than usual.", "Curium has no stable isotope, so this crystal is radioactive.", "Its gap is called direct or indirect in the zone of the magnetic cell, which is twice as large as the crystal's primitive cell and folds its bands.", "The gap of a halide in r²SCAN is typically 25 to 35% too narrow, by our tests.", "With spin–orbit coupling a gap in r²SCAN is usually too narrow, so it needn't be nearer the real one than the gap without.", "r²SCAN can choose the wrong magnetic order, or give one to a crystal that really has none."], "values": {"formation_energy_eV_per_atom": -4.241, "energy_above_hull_meV_per_atom": 20, "cohesive_energy_eV_per_atom": 5.7, "band_gap_eV": 4.84, "gap_is_direct": true, "least_direct_gap_eV": 4.84, "density_g_per_cm3": 7.16, "volume_Å3_per_atom": 15.89, "magnetic_order": "antiferromagnetic", "kind_of_order_is_decided_in_this_method": true, "net_moment_μB_per_formula_unit": 0.0, "formation_energy_with_spin_orbit_eV_per_atom": -4.225, "band_gap_with_spin_orbit_eV": 3.97, "dimensions_of_bonding": 3, "is_polar": false, "nearest_neighbours_Å": {"Cm–F": 2.34, "Ba–F": 2.7}, "neighbours": {"Ba": "10 F (8 at 2.70 to 2.74 and 2 at 3.12 Å)", "Cm": "8 F (2 at 2.34, 2 at 2.37 and 4 at 2.38 Å) [CmF₈ square antiprism]", "F1": "2 Cm at 2.38 Å (141° apart) and 2 Ba at 3.12 Å", "F2": "1 Cm at 2.37 Å and 3 Ba (1 at 2.70, 1 at 2.71 and 1 at 2.74 Å)", "F3": "2 Cm at 2.34 and 2.38 Å (112° apart) and 1 Ba at 2.71 Å"}, "shortest_distances_of_other_pairs_Å": {"Cm–Cm": 3.9}, "lowest_mixture_of_other_formulas": [{"formula": "Ba4Cm3F17", "space_group": "P1", "share_of_atoms": 0.857, "formation_energy_eV_per_atom": -4.26, "structure_is_by_analogy": true}, {"formula": "CmF3", "space_group": "Pnma", "share_of_atoms": 0.143, "formation_energy_eV_per_atom": -4.27, "structure_is_by_analogy": true}], "energy_above_that_mixture_meV_per_atom": 20}, "structure": {"cell": {"a": 4.49, "b": 16.518, "c": 6.007, "beta": 92.72}, "sites": [["Ba", "4e", 0, 0.1753, 0.25], ["Cm", "4e", 0, 0.4245, 0.25], ["F", "4e", 0, 0.8766, 0.25], ["F", "8f", 0.0097, 0.3125, 0.0039], ["F", "8f", 0.2325, 0.4627, 0.5982]], "relaxed_in": "r²SCAN", "before_relaxation": {"source": "a guess, made by putting other elements into another crystal's structure, with its cell estimated from like compounds, by learned potentials and a fit to DFT's volumes", "space_group": "C2/c", "cell": {"a": 4.529, "b": 16.509, "c": 5.99, "beta": 92.61}, "sites": [["Ba", "4e", 0, 0.175, 0.25], ["Cm", "4e", 0, 0.425, 0.25], ["F", "4e", 0, 0.8794, 0.25], ["F", "8f", 0.0104, 0.313, 0.006], ["F", "8f", 0.2271, 0.4625, 0.598]]}}, "notes_on_the_results": {"notes": ["Through its 10 F, Ba shares faces with 2 Cm, edges with 6 Ba and 3 Cm, and corners with 2 Ba and 2 Cm. Through its 8 F, Cm shares faces with 2 Ba, edges with 3 Ba and 2 Cm, and corners with 2 Ba and 2 Cm.", "The relaxed crystal is itself among the listed phases, one built by analogy with a form of BaYF₅."]}, "run_times": {"relaxation_and_ground_state": ["r²SCAN single point, 4 runs (14 atoms, spin-polarised): from 34 s (48 k-points, light settings) to 50 s (40 k-points) on 4 vCPUs (Intel Xeon), summing to 2.6 min.", "r²SCAN single point, 10 runs (spin-polarised): from 14 s (28 atoms, 20 k-points, light settings) to 3.9 min (28 atoms, 120 k-points) on 16 vCPUs (Intel Xeon), summing to 7.3 min.", "r²SCAN relaxation (14 atoms, 40 k-points, spin-polarised, 6 steps): 67 s on 16 vCPUs (Intel Xeon).", "r²SCAN single point with band energies, 3 runs (28 atoms, spin-polarised): from 36 s (18 k-points, bands at 14 k-points) to 2.8 min (120 k-points, bands at 68 k-points) on 16 vCPUs (Intel Xeon), summing to 4.8 min.", "r²SCAN+SOC single point with band energies, 2 runs (28 atoms, 18 k-points): 6.4 min (bands at 14 k-points) and 68 min (with a search for the band edges over many further k-points) on 16 vCPUs (Intel Xeon).", "Together these used 23 vCPU-hours."]}}